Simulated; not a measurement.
{"formula": "MgSO3", "space_group": "R-3", "property": "elastic stiffness", "method": {"name": "r²SCAN, from the stresses under strains of about 1% with the atoms relaxed, at 0 K", "program": "dft", "known_error": "In our tests of r²SCAN on semiconductors and insulators without moments, the bulk modulus was typically 6% from the measured one (167 crystals), and the shear modulus 4%, mostly too high (57)."}, "notes": ["The constants are the independent ones, in Voigt's notation, with x along a and y in the plane of a and b.", "The first three moduli are a polycrystal's, as Hill's means of Reuss's and Voigt's bounds, and they give the sound speeds and the Debye temperature. The hydrostatic bulk modulus is a single crystal's, in the limit of zero pressure. The minimum conductivity is Cahill's estimate of what vibrations alone would carry in the same solid fully disordered, at high temperature, and isn't the crystal's.", "An elastically stable crystal can still have unstable vibrations.", "The remaining notes are on the crystal's structure and ground state.", "The gap in r²SCAN is typically 20 to 30% too narrow, by our tests."], "caution": "The crystal's structure or ground state is in some doubt; see the notes after the results.", "values": {"bulk_modulus_GPa": 78.7, "shear_modulus_GPa": 39.8, "young_modulus_GPa": 102, "poisson_ratio": 0.28, "elastically_stable": true, "elastic_constants_GPa": {"C11": 130, "C12": 53.9, "C13": 51.2, "C33": 135, "C44": 48.0, "C14": -16.8, "C15": 2.0}, "density_g_per_cm3": 2.94, "hydrostatic_bulk_modulus_GPa": 78.7, "bulk_modulus_bounds_GPa": [78.7, 78.7], "shear_modulus_bounds_GPa": [36.8, 42.8], "universal_anisotropy_index": 0.81, "bulk_over_shear_modulus": 1.98, "young_moduli_along_x_y_z_GPa": [89.1, 89.1, 107], "linear_compressibilities_along_x_y_z_per_TPa": [4.28, 4.28, 4.15], "longitudinal_sound_speed_km_per_s": 6.7, "transverse_sound_speed_km_per_s": 3.68, "mean_sound_speed_km_per_s": 4.1, "debye_temperature_K": 537, "minimum_lattice_thermal_conductivity_W_per_m_K": 1.5}, "structure": {"cell": {"a": 12.589, "c": 7.743}, "sites": [["Mg", "18f", 0.0439, 0.2721, 0.0852], ["S", "18f", 0.0129, 0.1687, 0.6961], ["O", "18f", 0.0163, 0.7341, 0.3721], ["O", "18f", 0.0402, 0.8551, 0.1191], ["O", "18f", 0.0891, 0.8469, 0.7259]], "relaxed_in": "r²SCAN", "starting_structure": "a calculated one from the Materials Project"}, "ground_state": {"method": "r²SCAN", "program": "dft", "energy_above_hull_meV_per_atom": 76, "magnetic_order": "none"}, "notes_on_the_results": {"notes": ["The remaining notes are on the crystal's structure and ground state.", "Learned potentials relaxed some other structures of this formula and put them higher, and DFT didn't calculate them, so one may still be lower."]}, "run_times": {"this_property": ["r²SCAN relaxation in a fixed cell for the elastic constants, 4 runs (30 atoms, 4×4×4 k-mesh): from 81 s to 3.1 min (both of those: 5 steps) on 4 vCPUs (Intel Xeon), summing to 7.9 min.", "r²SCAN relaxation in a fixed cell for the elastic constants (30 atoms, 4×4×4 k-mesh, 4 steps): 3 s on one H100 GPU.", "Together these used 32 vCPU-minutes and 3 s of an H100."]}}